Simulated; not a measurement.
{"formula": "Ca2HfNbAs4", "space_group": "P2/m", "property": "plasma frequency and Fermi velocity", "method": {"name": "r²SCAN", "program": "The DFT code and BoltzTraP2 26.3.1", "known_error": "In our tests on 28 metals, its plasma frequencies missed the measured ones by 13% in the median and were mostly too high, most of all in the magnets Fe and FeSn, at 1.7 and 2.6 times the measured."}, "notes": ["BoltzTraP2 interpolated the bands from 322 irreducible k-points. The sums over the Fermi surface are at 300 K, without spin–orbit coupling. The plasma frequency is Drude's, unscreened. All electrons are taken to have one mean free path λ, which isn't calculated. Correlations that make electrons heavier are left out."], "values": {"plasma_frequency_eV": 3.26, "rms_fermi_velocity_1e5_m_per_s": 4.9, "resistivity_times_mean_free_path_1e-16_ohm_m2": 23.6, "lowest_plasma_frequency_eV": 2.11, "highest_plasma_frequency_eV": 3.89, "resistivity_times_mean_free_path_along_best_axis_1e-16_ohm_m2": 17.3, "resistivity_times_mean_free_path_along_worst_axis_1e-16_ohm_m2": 51.0}, "structure": {"cell": {"a": 6.703, "b": 3.857, "c": 7.147, "beta": 108.06}, "sites": [["Ca", "1a", 0, 0, 0], ["Ca", "1e", 0.5, 0.5, 0], ["Hf", "1f", 0, 0.5, 0.5], ["Nb", "1g", 0.5, 0, 0.5], ["As", "2m", 0.2451, 0, 0.7236], ["As", "2n", 0.2632, 0.5, 0.2782]], "relaxed_in": "r²SCAN", "starting_structure": "a calculated one from the Alexandria database"}, "ground_state": {"method": "r²SCAN", "program": "dft", "energy_above_hull_meV_per_atom": 57, "magnetic_order": "none"}, "notes_on_the_results": {"notes": ["The plasma frequency is 3.89 eV along b, 3.51 at 6° from a and 2.11 at 6° from the normal to the ab plane, with a root mean square of 3.26. On their own k-mesh, these sums have 0.37 states per eV and atom at the Fermi level.", "The resistivity times λ is 17.3 × 10⁻¹⁶ Ω m² along b, 20.2 at 6° from a and 51.0 at 6° from the normal to the ab plane, with a harmonic mean of 23.6."]}, "run_times": {"this_property": ["r²SCAN single point with band energies, 3 runs (8 atoms, 250 k-points): from 12 s (bands at 121 k-points) to 16 s (bands at 322 k-points) on 16 vCPUs (AMD EPYC), summing to 43 s.", "BoltzTraP2, band interpolation and Boltzmann transport, 2 runs (8 atoms, 6 bands): 3 s (121 irreducible k-points) and 3 s (322 irreducible k-points) on 4 vCPUs (AMD EPYC).", "Together these used 12 vCPU-minutes."]}}